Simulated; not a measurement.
{"formula": "ScTi2TaC4", "space_group": "I4/mmm", "property": "relaxed structure and formation energy", "method": {"name": "r²SCAN", "program": "dft", "known_error": "On alloys and other crystals with few anions or none in our tests, it missed measured formation enthalpies by 0.05 eV per atom and volumes by 1.5% on average. Its competing phases and elements may have used any of our builds. Put on one zero, their energies agreed within 0.13 meV per atom in nine of ten, but about one magnetic run in fifty ended in another state."}, "notes": ["A learned potential took the relaxation's first steps, and DFT finished it. No distortion of lower symmetry was looked for, except any that an order of spins or orbitals brings, so the crystal may be unstable against one.", "The values with spin–orbit coupling rest on a further run, with no atom moved. All the others leave it out.", "The hull is built from a list of measured and predicted phases of these elements, in the same method. Most of those were relaxed by a learned potential and then loosely by DFT, which in a few left the potential's cell as it was.", "In our tests the cohesive energies of 22 transition metals missed by 0.4 eV per atom on average, and a compound carries its elements' errors in proportion.", "The states at the Fermi level are averaged over about 0.1 eV.", "A label such as C1 counts that element's sites, in the structure's order.", "Our list of phases has no other structure of this formula, so none was compared."], "structure": {"cell": {"a": 4.43, "c": 8.893}, "sites": [["Sc", "2a", 0, 0, 0], ["Ti", "4d", 0, 0.5, 0.25], ["Ta", "2b", 0, 0, 0.5], ["C", "4c", 0, 0.5, 0], ["C", "4e", 0, 0, 0.2555]], "relaxed_in": "r²SCAN", "before_relaxation": {"source": "a calculated one from the Alexandria database", "space_group": "I4/mmm", "cell": {"a": 4.439, "c": 8.915}, "sites": [["Sc", "2a", 0, 0, 0], ["Ti", "4d", 0, 0.5, 0.25], ["Ta", "2b", 0, 0, 0.5], ["C", "4c", 0, 0.5, 0], ["C", "4e", 0, 0, 0.255]]}}, "values": {"formation_energy_eV_per_atom": -0.864, "energy_above_hull_meV_per_atom": 41, "cohesive_energy_eV_per_atom": 7.34, "band_gap_eV": 0.0, "states_at_fermi_level_per_eV_per_atom": 0.13, "unenhanced_sommerfeld_coefficient_mJ_per_K2_per_mol_of_atoms": 0.3, "density_g_per_cm3": 7.04, "volume_Å3_per_atom": 10.91, "magnetic_order": "none", "formation_energy_with_spin_orbit_eV_per_atom": -0.863, "band_gap_with_spin_orbit_eV": 0.0, "states_at_fermi_level_with_spin_orbit_per_eV_per_atom": 0.13, "dimensions_of_bonding": 3, "is_polar": false, "nearest_neighbours_Å": {"Ta–C": 2.17, "Sc–C": 2.21, "Ti–C": 2.22}, "neighbours": {"Sc": "6 C (4 at 2.21 and 2 at 2.27 Å), 4 Ta at 3.13 Å and 8 Ti at 3.14 Å [ScC₆ octahedron]", "Ti": "6 C at 2.22 Å, 4 Ti at 3.13 Å, 4 Sc at 3.14 Å and 4 Ta at 3.14 Å [TiC₆ octahedron]", "Ta": "6 C (2 at 2.17 and 4 at 2.21 Å), 4 Sc at 3.13 Å and 8 Ti at 3.14 Å [TaC₆ octahedron]", "C1": "2 Sc at 2.21 Å, 2 Ta at 2.21 Å and 2 Ti at 2.22 Å", "C2": "1 Ta at 2.17 Å, 4 Ti at 2.22 Å and 1 Sc at 2.27 Å"}, "lowest_mixture_of_other_formulas": [{"formula": "TiC", "space_group": "Fm-3m", "share_of_atoms": 0.5, "formation_energy_eV_per_atom": -0.98, "structure_is_from": "the Materials Project"}, {"formula": "ScTaC2", "space_group": "R-3m", "share_of_atoms": 0.5, "formation_energy_eV_per_atom": -0.829, "structure_is_from": "OQMD"}], "energy_above_that_mixture_meV_per_atom": 41}, "notes_on_the_results": {"notes": ["Through its 6 C, Sc shares edges with 8 Ti and 4 Ta, and corners with 4 Sc (Sc–C–Sc 180°) and 2 Ta. Through its 6 C, Ti shares edges with 4 Sc, 4 Ti and 4 Ta, and corners with 6 Ti (Ti–C–Ti 177 to 180°). Through its 6 C, Ta shares edges with 4 Sc and 8 Ti, and corners with 2 Sc and 4 Ta (Ta–C–Ta 180°).", "The formation energy is relative to hcp Sc (ferromagnetic in r²SCAN, unlike the real metal; the moments lower that metal by about 40 meV per Sc atom), ω-Ti (lower in r²SCAN than its usual form), bcc Ta and graphite.", "No lower state came from starting with parallel spins.", "Its electrons could fill whole bands, but these overlap the next by at least 1.48 eV."]}, "run_times": {"relaxation_and_ground_state": ["The learned potential PET-MAD, first guess at the structure, which DFT may not use (8 atoms): 14 s on 4 vCPUs (AMD EPYC).", "r²SCAN single point, 5 runs (8 atoms): from 6 s (400 k-points, light settings) to 13 s (1,024 k-points) on 4 vCPUs (AMD EPYC), summing to 48 s.", "r²SCAN relaxation (8 atoms, 432 k-points, 5 steps): 15 s on 4 vCPUs (AMD EPYC).", "r²SCAN single point with band energies (8 atoms, 600 k-points, bands at 307 k-points): 8 s on 16 vCPUs (AMD EPYC).", "r²SCAN single point with density of states (8 atoms, 245 k-points, 1,960-point k-mesh for the density of states): 12 s on 4 vCPUs (AMD EPYC).", "r²SCAN+SOC single point with density of states (8 atoms, 245 k-points, 1,960-point k-mesh for the density of states): 15 s on 16 vCPUs (Intel Xeon).", "Together these used 12 vCPU-minutes."]}}